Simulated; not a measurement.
{"formula": "CaBi2F8", "space_group": "I4/mmm", "property": "refractive index and optical absorption", "method": {"name": "r²SCAN by independent particles, moved to HSE06's gap, without excitons, local fields, phonons or spin–orbit coupling", "program": "dft", "known_error": "In our tests on 54 crystals with direct gaps over 1.2 eV, it missed the refractive index measured below the gap by 3% on average, while Abbe numbers were about a quarter too high, and absorption near the edge was often only half the measured."}, "notes": ["If p, d or f levels of Bi form a band edge, spin–orbit coupling mixes them, which can brighten a weak or forbidden transition, though not one that parity forbids, and can shrink the spread between polarisations.", "The onsets share the error of HSE06's gap. In our tests on 56 compounds of Tl, Pb or Bi, HSE06 without spin–orbit coupling missed the measured gap by 0.5 eV on average, and was usually too wide.", "Coordinates of k are in the reciprocal axes of the conventional cell.", "The remaining notes are on the crystal's structure and ground state.", "Without spin–orbit coupling, the gap in r²SCAN of a compound of Pb, Bi or Po can be far wider than the real one, as it is in PbTe and Bi₂Te₃.", "With spin–orbit coupling a gap in r²SCAN is usually too narrow, so it needn't be nearer the real one than the gap without."], "caution": "Some of these results are doubtful; see the notes after them.", "structure": {"cell": {"a": 5.586, "c": 11.094}, "sites": [["Ca", "2a", 0, 0, 0], ["Bi", "4d", 0, 0.5, 0.25], ["F", "16m", 0.2358, 0.2358, 0.1317]], "relaxed_in": "r²SCAN", "starting_structure": "a calculated one, made by putting other elements into a structure from the Materials Project or the Crystallography Open Database and relaxing it with the learned potential PET-OMat"}, "values": {"refractive_index_at_long_wavelengths": 1.67, "electronic_permittivity": 2.79, "refractive_index_at_589_nm": 1.69, "refractive_index_at_589_nm_by_polarisation": {"across c": 1.7, "along c": 1.67}, "birefringence_at_long_wavelengths": 0.026, "birefringence_at_589_nm": 0.028, "abbe_number": 42, "onset_of_direct_absorption_at_1_per_μm_eV": 6.36, "onset_above_band_gap_eV": 1.22, "onset_of_direct_absorption_at_10_per_μm_eV": 6.78, "direct_absorption_at_589_nm_per_μm": 0, "efficiency_of_an_ideal_solar_cell_0.5_μm_thick_by_direct_absorption_percent": 0.0}, "ground_state": {"method": "r²SCAN", "program": "dft", "energy_above_hull_meV_per_atom": 72, "magnetic_order": "none"}, "notes_on_the_results": {"notes": ["Every transition is moved up by 0.84 eV, which makes the least direct gap 5.37 eV, as in HSE06. The band gap in HSE06 is 5.13 eV, and without phonons nothing is absorbed between the two.", "The transition across r²SCAN's least direct gap, at the zone-boundary point k = (0, 0, 1), is forbidden or nearly so: its Kane energy 2|p|²/m is under 0.01 eV. The first transition at that point whose mean Kane energy is 1 eV or more lies 1.00 eV higher.", "Direct absorption that is under 1 per μm, but can still matter in a thick piece, begins at the least direct gap of 5.37 eV.", "Some polarisation reaches 1 per μm at 6.35 eV, and at 6.58 eV all of them do, a spread of 0.24 eV. By axis, it is first reached at 6.58 eV across c and 6.35 eV along c.", "Up to 12 eV, the mean ε₂, smoothed by 0.1 eV, has peaks of 5.8 at 7.3 eV, 3.9 at 9.1 eV and 2.5 at 11.4 eV.", "Spin–orbit coupling, which is left out, narrows the least direct gap by 0.60 eV, and may move the onsets by as much."]}, "run_times": {"this_property": ["HSE06 single point with band energies (11 atoms, 32 k-points, bands at 2 k-points): 11 s on 16 vCPUs (AMD EPYC).", "r²SCAN single point with independent-particle optics (11 atoms, 5×5×5 k-mesh, 90 bands, k·p interpolation between the k-points): 35 s on 4 vCPUs (AMD EPYC).", "r²SCAN single point with independent-particle optics (11 atoms, 5×5×5 k-mesh, 1 k-point for the optics, 28 empty bands): 9 s on 4 vCPUs (AMD EPYC).", "Together these used 5.9 vCPU-minutes."]}}